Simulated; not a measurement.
{"fragment": "Ni(iPr-amd)2", "formula": "NiC16H34N4", "abbreviations": {"iPr-amd": "N,N'-diisopropylacetamidinate, C8H17N2"}, "face": "NiAl(110)", "about": "Part of a network of reactions for the thermal atomic layer deposition of NiAl on itself. The slab was cut from the crystal at rev-vdW-DF2's lattice (a = 2.881 Å), and is 6.2 Å thick, with its lowest 50% of atoms held and Al and Ni outermost. In rev-vdW-DF2 it had the lowest surface energy of 8 endings of 5 low-index faces that aren't polar, each in its smallest cell, at chemical potentials midway between those of the film's equilibria with its two neighbouring solids. In rev-vdW-DF2's tests of this slab with Cl, CO and an adatom, a finer k-mesh than the energies' moved an energy of adsorption by up to 0.02 eV (1.2%), a wider cell (where the site was the same) by 0.01 eV (1.1%), and more held layers by 0.04 eV (2.9%), where the percentages are of those energies' mean size.", "method": "Plane-wave PAW DFT. rev-vdW-DF2 made the structures and vibrations, from starts that learned potentials proposed, and r²SCAN+rVV10, optB88-vdW and RPBE are single points on those structures. optB88-vdW is close kin to rev-vdW-DF2, so their agreement shows little, and RPBE has no dispersion, so it binds large fragments too weakly. A star marks what is adsorbed. Each fragment is alone in its cell on a clean face, where a film that grows is crowded and rough. Energies are electronic, with no zero-point energy unless they say so. The slab is Al56Ni56, with its lowest 56 atoms held, in a cell of 1.64 nm² by 25 Å, with a dipole correction. Its k-mesh is 2×2 shifted for structures and 3×3 for energies, which are extrapolated from a Gaussian smearing of 0.2 eV. Each energy had a search for lower electronic states. rev-vdW-DF2's also tested for a magnet, and the other methods have spin only where it found one. Free molecules and solids were relaxed in rev-vdW-DF2 too, in cells and meshes of their own, and each method has one cutoff for them and the slab. Atoms count as bonded within 1.22 times the sum of their covalent radii plus 0.1 Å, and hollows of different stacking aren't told apart. Wavenumbers are with the slab held still, so by the reduced mass the stretch of a bond to one of its atoms is too low, by up to about half where that atom is much the lighter.", "search": "The learned potential PET-MAD relaxed 64 starts, which were made by bringing the free molecule down onto the face, so a form that lies behind a barrier isn't among them. It then tried 32 changes to the lowest. Another learned potential relaxed 96 more starts. DFT relaxed 3 of the proposed structures.", "known_errors": ["Against 9 binding energies of H, O and small molecules on Ru, Rh and Ir, derived from measurements, the mean absolute error was 0.33 eV (29% of the mean size) in rev-vdW-DF2, 0.49 (43%) in r²SCAN+rVV10, 0.33 (29%) in optB88-vdW and 0.29 (25%) in RPBE. In rev-vdW-DF2, all of them were too strong. RPBE's error is mostly that of NH₃ and two alkanes, which it binds too weakly or not at all. In rev-vdW-DF2, 7 differences between them of over 0.2 eV (0.61 on average) were 25% off, and 100% had the right sign. So rev-vdW-DF2 missed our pass mark (0.2 eV and 25%, with differences under 50% off and 85% right in sign). Trends between faces are barely tested. No measured case had a halogen, a precursor or a large ligand, or was on Mo or a compound.", "In all 26 whole reactions that were checked against tabulated enthalpies (of metal halides, carbonyls and RuO₄), all four methods put the way from the gaseous precursor to the film too far uphill, by a mean 1.6 to 1.9 eV a molecule (47% to 57% of the mean size). Their spread doesn't show this error, and how it's shared among the steps is unknown.", "A random 75 early fragments were searched again, about three times as hard and from another seed. In rev-vdW-DF2 that found a state over 0.1 eV lower (3% of a mean formation energy) in 6 of them, by at most 0.8 eV. The larger ones among them had had about 50 to 65 starts on PET-MAD, where later ones have 112."], "adsorption_energy_eV": {"reaction": "Ni(iPr-amd)2(g) → Ni(iPr-amd)2*", "rev-vdW-DF2": -2.07, "r²SCAN+rVV10": -2.23, "optB88-vdW": -2.36, "RPBE": 1.0, "range": "3.36 eV, 175% of their mean size (0.29 eV without RPBE)", "signs": "differ, but only by RPBE's"}, "formation_energy_eV": {"reaction": "Ni(solid) + 16 CH4(g) + 4 NH3(g) → Ni(iPr-amd)2* + 21 H2(g)", "rev-vdW-DF2": 12.92, "r²SCAN+rVV10": 14.61, "optB88-vdW": 12.31, "RPBE": 19.53, "range": "7.22 eV, 49% of their mean size (2.30 eV without RPBE)", "signs": "agree"}, "desorption": {"about": "Whole, by detailed balance with an ideal gas, assuming that every collision sticks with no barrier, on 15 sites a nm². It may react sooner. The adsorbate's atoms vibrate harmonically on a rigid slab, with imaginary modes and those under 50 cm⁻¹ raised to that, which understates the entropy of what is loosely bound.", "°C": [200, 300, 400], "rev-vdW-DF2_zero_point_change_on_adsorbing_eV": -0.0, "free_energy_of_adsorption_at_10_Pa_eV": {"rev-vdW-DF2": [-0.36, 0.0, 0.35], "r²SCAN+rVV10": [-0.52, -0.16, 0.2], "optB88-vdW": [-0.65, -0.29, 0.06]}, "log10_rate_constant_per_s": {"rev-vdW-DF2": [-0.2, 3.6, 6.2], "r²SCAN+rVV10": [-1.9, 2.2, 5.0], "optB88-vdW": [-3.3, 1.0, 4.0], "range": [3.1, 2.6, 2.2]}, "unbound_at_this_structure_or_too_weakly_bound_for_a_rate_in": ["RPBE"]}, "in_rev-vdW-DF2": {"bonded": "Ni to 2 Al and 2 Ni; N to 1 Al (×2)", "bonds_to_the_slab_Å": {"Ni1–Ni(s)": [2.64, 2.65], "Ni1–Al(s)": [2.67, 2.79], "N7–Al(s)": [2.02], "N45–Al(s)": [1.98]}, "own_bonds_Å": {"C2–C6": 1.51, "Ni1–N7": 1.97, "C6–N7": 1.44, "N7–C8": 1.51, "C8–C10": 1.52, "C8–C14": 1.54, "C6–N18": 1.29, "N18–C19": 1.47, "C19–C21": 1.52, "C19–C25": 1.53, "C29–C33": 1.5, "Ni1–N34": 2.2, "C33–N34": 1.29, "N34–C35": 1.48, "C35–C37": 1.53, "C35–C41": 1.53, "Ni1–N45": 1.97, "C33–N45": 1.43, "N45–C46": 1.51, "C46–C48": 1.53, "C46–C52": 1.53}, "bader_charge_e": -0.9, "bader_charges_e": {"Ni1": 0.51, "C2": -0.01, "C6": 0.95, "N7": -1.24, "C8": 0.31, "C10": -0.01, "C14": 0.01, "N18": -1.12, "C19": 0.34, "C21": 0.01, "C25": 0.03, "C29": -0.0, "C33": 0.97, "N34": -1.13, "C35": 0.34, "C37": 0.02, "C41": 0.01, "N45": -1.25, "C46": 0.3, "C48": 0.0, "C52": 0.01}, "work_function_eV": {"clean": 4.87, "with_it": 3.54}, "d_band_centre_of_the_bonded_atoms_when_clean_eV": -1.54, "largest_move_of_a_slab_atom_Å": 0.39, "wavenumbers_cm-1": "39 43 52 57 75 77 82 86 96 111 116 124 130 136 138 149 162 166 175 189 198 200 203 215 218 225 229 243 244 248 250 270 278 288 294 301 306 321 342 354 374 396 409 412 435 440 465 480 509 551 576 604 630 641 688 751 778 783 800 855 858 892 893 897 900 903 910 916 929 931 943 947 951 992 997 1004 1009 1079 1086 1098 1107 1109 1114 1120 1125 1142 1143 1148 1155 1199 1201 1273 1275 1291 1318 1320 1322 1324 1335 1338 1339 1340 1342 1347 1348 1357 1359 1361 1366 1400 1406 1410 1415 1420 1420 1424 1426 1428 1430 1434 1439 1440 1442 1447 1449 1450 1454 1456 1466 1602 1625 2855 2886 2890 2900 2905 2910 2926 2928 2929 2941 2944 2949 2949 2973 2974 2981 2982 2985 2989 2991 2998 3003 3006 3007 3007 3011 3017 3018 3019 3022 3029 3030 3033 3050", "poses_and_their_eV_above_it_on_the_structures_mesh": [["Ni to 2 Al and 2 Ni; N to 1 Al (×2)", 0.0], ["N to 1 Al (×2)", 0.45]], "structure_Å": "Ni1 0.00 0.00 2.12; C2 3.55 -1.96 3.15; H3 3.50 -2.81 2.45; H4 4.52 -1.46 3.00; H5 3.52 -2.35 4.18; C6 2.41 -1.00 2.89; N7 1.18 -1.55 2.40; C8 0.75 -2.64 3.35; H9 1.54 -3.42 3.32; C10 -0.55 -3.32 2.93; H11 -0.37 -4.05 2.13; H12 -0.98 -3.88 3.78; H13 -1.29 -2.59 2.59; C14 0.66 -2.10 4.78; H15 0.29 -2.88 5.46; H16 -0.02 -1.24 4.83; H17 1.64 -1.77 5.17; N18 2.42 0.27 3.10; C19 3.63 0.93 3.62; H20 4.53 0.54 3.09; C21 3.56 2.43 3.35; H22 4.51 2.92 3.62; H23 2.75 2.90 3.94; H24 3.37 2.63 2.29; C25 3.78 0.66 5.12; H26 2.89 1.01 5.66; H27 3.93 -0.40 5.34; H28 4.65 1.21 5.51; C29 -3.29 1.93 3.37; H30 -3.16 2.46 4.32; H31 -4.19 1.31 3.45; H32 -3.45 2.67 2.57; C33 -2.08 1.11 3.05; N34 -1.79 -0.10 3.40; C35 -2.65 -0.95 4.24; H36 -2.03 -1.84 4.46; C37 -2.97 -0.32 5.60; H38 -3.38 -1.09 6.27; H39 -3.71 0.49 5.53; H40 -2.06 0.08 6.07; C41 -3.89 -1.47 3.51; H42 -3.62 -1.96 2.57; H43 -4.62 -0.68 3.28; H44 -4.41 -2.22 4.15; N45 -1.03 1.68 2.28; C46 -0.26 2.73 3.05; H47 0.68 2.83 2.48; C48 -0.94 4.09 3.11; H49 -0.20 4.85 3.41; H50 -1.76 4.11 3.85; H51 -1.34 4.39 2.13; C52 0.10 2.26 4.46; H53 0.74 3.01 4.94; H54 0.64 1.30 4.45; H55 -0.80 2.15 5.09; Al(s) -1.20 1.75 0.30; Al(s) 1.17 -1.66 0.39; Ni(s) 1.12 0.82 -0.13; Ni(s) -1.16 -0.76 -0.14"}, "run_times": ["a search for a fragment's poses with the learned potential PET-MAD (167 atoms): 935 s on 16 vCPUs (AMD EPYC).", "relaxations with a learned potential, and not DFT (167 atoms): 21 s on one shared H100.", "rev-vdW-DF2 relaxation of a slab, 4 runs (112 to 167 atoms): 39 to 579 s each on 16 vCPUs (AMD EPYC).", "rev-vdW-DF2 single point on a slab, with a search for lower electronic states, 2 runs (112 atoms): 30 to 340 s each on 16 vCPUs (AMD EPYC).", "r²SCAN+rVV10 single point on a slab, with a search for lower electronic states, 2 runs (112 to 167 atoms): 181 to 431 s each on 16 vCPUs (AMD EPYC, Intel Xeon).", "optB88-vdW single point on a slab, with a search for lower electronic states, 2 runs (112 to 167 atoms): 49 to 135 s each on 16 vCPUs (AMD EPYC).", "RPBE single point on a slab, with a search for lower electronic states, 2 runs (112 to 167 atoms): 39 to 74 s each on 16 vCPUs (AMD EPYC).", "a run of the DFT code that needed more memory (167 atoms): 601 s on 16 vCPUs (AMD EPYC).", "rev-vdW-DF2 single point on a slab, with a search for lower electronic states (167 atoms): 408 s on 32 vCPUs (Intel Xeon).", "rev-vdW-DF2 force constants of an adsorbate by finite differences in the DFT code, 10 runs (167 atoms): 856 to 2,548 s each on 16 vCPUs (AMD EPYC, Intel Xeon)."]}